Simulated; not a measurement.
{"title": "H• breaking the Si–Ge back bond of (*Ge)(*GeH)(*Si)SiH, from the Si side, on Si₀.₅Ge₀.₅(100)-(2×1), with one H on each dimer atom, at site 2", "sort": "a radical's attack on a back bond", "process": "chemical etching, by neutral molecules or atoms in a vacuum, with no ions, light or solvent", "equation": "(*Ge)(*GeH)(*Si)SiH + H(g) → (*GeH)(*Si)SiH₂ + *Ge•", "notation": "A star marks an atom that is bound to the rest of the solid, a dot a dangling bond, and (g) one molecule or atom in the gas.", "surface": "Si₀.₅Ge₀.₅(100)-(2×1), with one H on each dimer atom.", "molecules": ["H, hydrogen atom"], "series": [{"series": "A radical breaks one of a surface atom's bonds (the etchant: H; the surface: Si₀.₅Ge₀.₅(100)-(2×1), with one H on each dimer atom; the site: 2; the atom's end groups: H; the atom's bonds to the solid: 3; the atom that the radical attacks: the reacting one; the kind of bond: one to the solid)", "what_changes": "the bond", "here": "to *Ge (a back bond)"}, {"series": "A radical breaks one of a surface atom's bonds (the etchant: H; the atom's end groups: H; the atom's bonds to the solid: 3; the atom that the radical attacks: the reacting one; the kind of bond: one to the solid)", "what_changes": "the surface and its site, and where an atom has unlike bonds the one that breaks", "here": "Si₀.₅Ge₀.₅(100)-(2×1), with one H on each dimer atom; site 2; (*Ge)(*GeH)(*Si)SiH; bond to *Ge (a back bond)"}, {"series": "A radical breaks one of a surface atom's bonds (the etchant: H; the surface: Si₀.₅Ge₀.₅(100)-(2×1), with one H on each dimer atom; the site: 2; the atom's end groups at first: H; the atom that the radical attacks: the reacting one; the kind of bond: one to the solid; the earlier steps' gas: H₂)", "what_changes": "the number of earlier steps on that atom, and where an atom has unlike bonds the one that breaks", "here": "0, (*Ge)(*GeH)(*Si)SiH, bond to *Ge (a back bond)"}], "method": {"slab": "The slab was cut from the bulk crystal, with 7 atomic layers and an H-capped back. The lowest 2 layers and their H are held. For this record DFT relaxed all but the 32 held atoms of the slab's 80 (Ge₂₈Si₂₈H₂₄), in a periodic cell of 11.07 by 11.07 Å at 90° (1.22 nm²) that is 25 Å high. The cell's sides and the held atoms' places were set beforehand, with our DFT code, another plane-wave PAW code.", "dft": "Plane-wave PAW DFT in VASP 6.6.1, with a cutoff of 500 eV, a 2×2 mesh of k-points shifted from Γ by 0.5 and 0.5 of a step, Gaussian smearing of 0.01 eV and a dipole correction. Each gas is one molecule in a box, at the same cutoff. The PAW datasets are VASP's Ge_GW, Ge_d, H_GW and Si, whose projectors are applied in real space on slabs. Of an element's two, the one with the d shell as valence is for its atoms in the bonds that the search named, those that leave, those bound to N, O or F before the step, and a gas's. Structures were converged on r²SCAN+rVV10's own forces, to 0.03 eV/Å unless a doubt says otherwise, by our optimiser, in which a learned potential only chooses the next point. Each energy is then a single point from a fresh start, with its total moment held at a whole number. Where a closed shell on a slab had orbitals that polarise easily, or a narrow gap, a start with opposed moments was tried too, and a triplet if that won, if the gap was narrow or, in r²SCAN+rVV10, if one atom had filled and empty levels close together. A molecule with a small gap was tried at other total moments. Other methods began from r²SCAN+rVV10's moments, and on a slab kept an open shell's total. The lowest state is given, and that search can miss a lower one. The values in HSE06-D3(BJ), rev-vdW-DF2 and RPBE are such single points on r²SCAN+rVV10's structures, and not those methods' own minima or saddles. RPBE has no dispersion term, so can put a state that dispersion binds, as it does a large adsorbed molecule, far too high. Short launches in RPBE start each run, seed its spins, and print the charges of r²SCAN+rVV10's orbitals, which they then hold still. Their energies and forces, of which VASP can warn, aren't used. HSE06's exact exchange is on VASP's coarser grid (PRECFOCK = Fast), which by an estimate puts about 1% of such cases off by 0.02 to 0.05 eV, or over 10% of a small value.", "search": "Paths were searched with the potential PET-MAD (PET-MAD-S 1.6, learned from r²SCAN without spin), with D3(BJ) added. From 1 choice of reacting atoms it relaxed 80 poses with the bonds half made, tried to climb from 3 of them to saddles, and drove the bonds from 26 other starts, and found 4 paths, repeats included. One of the lowest paths was then tried in DFT. A lower path, or another reaction altogether, may exist. Any barrier between the gas and the path's start wasn't searched for in DFT. Beside those counts, a second search from 23 new starts, with another learned potential, offered DFT no further path. Paths that begin after some other reaction were refused. That was so for 13 of the first search's tries, so another reaction may come first. The lowest product was also sought by a second search, from new starts.", "clusters": "A value “on a cluster” is the slab's in HSE06-D3(BJ), plus the named method's less HSE06-D3(BJ)'s on H17Ge6Si3, which is cut from each structure around the reacting atoms, with H on its 12 cut bonds. A gas is its own cluster. Those runs are PySCF's, all-electron and scalar-relativistic (X2C), with density fitting and no counterpoise correction. The functionals are in x2c-TZVPPall with added diffuse functions, and the VV10 and rVV10 terms are evaluated on densities that were converged without them. Whatever the cluster leaves out, such as most of a molecule's binding by dispersion, stays the hybrid's. As a test of the cut, the change from r²SCAN+rVV10 to HSE06-D3(BJ) in the reaction energy differs by 0.00 eV between cluster and slab, or 0% of that value. In six steps of deposition, ωB97M-V's values on a cluster lay a mean 0.07 eV (6%) from its values on the whole slab in our DFT code, mostly binding more, and 0.19 eV (25%) for one adsorption.", "zero_point_terms": "They are harmonic, from the vibrations of 11 atoms at and around the reacting bonds, with all the others held. DFT's are from central differences of 0.03 Å, which soften the turning of an X–H, so that a free H₂'s or HF's reads up to about 200i cm⁻¹. "}, "known_errors": ["For five abstractions of H from silanes and germane by H or Br atoms in the gas, whose measured activation energies are 0.03 to 0.22 eV, r²SCAN+rVV10 and HSE06-D3(BJ) gave no barrier, and CCSD(T) on r²SCAN+rVV10's paths was 67% too low, so all missed our mark. The highest step of one atom's removal didn't predict the measured activation energies of eight whole etches of Si and SiO₂, and missed our mark. Three of those, all by halogens or their atoms, had a stage for which no path to a stable product was found, and the other five were off by 0.8 eV on average (about 80%). These checks, and any counts of repeated searches, are from calculations in our DFT code, another code. The quickest 26 of 28 steps that were searched afresh in both codes had the same sort of outcome, though in one a search found only a part of the path. Their r²SCAN+rVV10 barriers and other energies differed by a mean 0.018 eV (under 2%), and by at most 0.05 eV but for two reaction energies (0.13 and 0.28 eV), whose searches probably found different products. The other 2 weren't compared.", "In a random 44 steps with a whole barrier, a harder search from another seed moved that by a mean 0.04 eV (3%), and lowered no highest saddle by over 0.05 eV, but in two it found only a barrier 0.3 or 0.5 eV (5 or 48%) higher. Of eight with a partial or stray path, it lowered one by 1.05 eV (75% of those barriers' mean). Of 11 with no barrier, it gave a saddle in one. ", "Energies are electronic ones, extrapolated to no smearing, with no zero-point, thermal or entropy terms and no spin–orbit coupling. They hold for this slab and coverage, and the slab's size wasn't varied for this case."], "doubts": ["Semilocal DFT spreads an unpaired electron too widely, which usually lowers a radical's barriers, and can remove them.", "The alloy is one random arrangement, with each layer half Ge and every dimer Si–Ge, whereas Ge gathers at a real face."], "reacting_bonds": {"mechanism_searched": "The radical binds to the reacting Si atom, and the bond parts. An attack on the bond's other atom is another step.", "site_and_mechanism": "directly", "bonds_to_form": ["Si49–H81"], "bonds_to_break": ["Si49–Ge41"]}, "outcome": "No barrier was found along this path. DFT followed it downhill to the reacted state. It starts 0.07 eV below the reactants apart, with the gas's nearest atom 2.4 Å from one of the surface's.", "values": [{"quantity": "barrier from the path's start to its end", "definition": "No saddle was found, in r²SCAN+rVV10. The other methods didn't test that.", "eV": {"r²SCAN+rVV10": 0.0}}, {"quantity": "reaction energy", "definition": "The energy of the path's end less that of the reactants apart. It's negative where the step releases energy. The product is the minimum in which this path ends, and may not be the lowest.", "eV": {"r²SCAN+rVV10": -1.1, "HSE06-D3(BJ)": -1.02, "rev-vdW-DF2": -1.21, "RPBE": -1.01, "ωB97M-V on a cluster": -1.13}, "agreement": "The slab's 3 methods with dispersion agree on the sign, and span 0.19 eV, or 17% of r²SCAN+rVV10's value. RPBE, without dispersion, has the same sign as r²SCAN+rVV10.", "zero_point_term_to_add_eV": {"r²SCAN+rVV10": 0.19}}], "notes": ["A separate search over sites and conformers found no product of this equation alone that lies more than 0.05 eV below this path's."], "states": {"about": "All of these are r²SCAN+rVV10's, unless a key names another method. An atom's number is its place in the cell, and a bonded neighbour is any atom within about 1.3 times the sum of the covalent radii, which at a saddle can be a mere contact. Energies count from the surface before the step, with any arriving gas far away. Stiff vibrations are the harmonic ones above 1300 cm⁻¹, of the atoms around the reacting bonds alone. An atom's moment is that within its Voronoi cell. A slab's gap and edges are those of the whole thin slab at its k-points, surface states and underside included, so they aren't the material's own. Those points omit Γ, so they can overstate even the slab's gap, and serve only to compare states. The dipole is the whole cell's, and is positive where its positive end is on top. Bader's charges are left out where their basins were doubtful, and on a slab with covalent bonds between like atoms, where their signs can mislead. Hirshfeld's are on another scale, and are usually several times smaller. ", "in_order": [{"state": "the surface before the step", "is": "a minimum", "lengths_Å": {"Si49–Ge41": 2.4}, "stiff_vibrations_per_cm": [2077, 2083, 2156], "bonded_neighbours_Å": {"Ge41": "Si49 2.40, Ge36 2.43, Ge56 2.45, Ge33 2.45", "Si49": "H73 1.49, Si42 2.36, Ge41 2.40, Ge52 2.45"}, "hirshfeld_charges_e": {"Ge41": -0.01, "Si49": 0.08}, "gap_eV": {"r²SCAN+rVV10": 1.68, "HSE06-D3(BJ)": 2.07}, "band_edges_from_the_vacuum_eV": {"r²SCAN+rVV10": {"highest_filled": -5.06, "lowest_empty": -3.38}, "HSE06-D3(BJ)": {"highest_filled": -5.26, "lowest_empty": -3.19}}, "dipole_e_Å": 0.01}, {"state": "the arriving gas", "is": "an atom of H", "bonded_neighbours_Å": {"H81": "none"}, "hirshfeld_charges_e": {"H81": 0.0}, "moments_muB": {"molecule": 1.0, "H81": 1.0}}, {"state": "the path's start", "is": "no minimum, but the point from which DFT's free relaxation began, as the potential's search placed it", "energy_eV": -0.07, "lengths_Å": {"Si49–H81": 3.38, "Si49–Ge41": 2.4}}, {"state": "the path's end", "is": "a minimum", "energy_eV": -1.1, "lengths_Å": {"Si49–H81": 1.5, "Si49–Ge41": 3.29}, "stiff_vibrations_per_cm": [2072, 2087, 2113, 2175], "bonded_neighbours_Å": {"Ge41": "Ge36 2.41, Ge33 2.43, Ge56 2.44", "Si49": "H73 1.49, H81 1.50, Si42 2.39, Ge52 2.43", "H81": "Si49 1.50"}, "hirshfeld_charges_e": {"Ge41": 0.02, "Si49": 0.12, "H81": -0.08}, "moments_muB": {"cell": 1.0, "Ge41": 0.5}, "gap_eV": {"r²SCAN+rVV10": 0.7, "HSE06-D3(BJ)": 1.03}, "dipole_e_Å": -0.03}]}, "structures": {"about": "Positions in Å of the reacting groups and the atoms that hold them, with the vacuum along +z. The minima and saddles are r²SCAN+rVV10's. The slab is periodic in its plane, so two bonded atoms may be printed a cell apart.", "the path's start": "Ge33 2.72 5.49 12.62; Ge36 5.53 2.78 12.38; Ge41 4.21 4.08 13.96; Si42 6.99 6.84 13.85; Si49 6.05 5.08 15.11; Ge52 7.77 3.33 15.18; Ge56 3.25 2.18 15.16; H73 5.69 5.50 16.50; H81 7.50 5.61 18.12", "the path's end": "Ge33 2.69 5.50 12.59; Ge36 5.55 2.80 12.38; Ge41 4.15 4.06 13.89; Si42 7.00 6.81 13.94; Si49 6.62 5.24 15.70; Ge52 7.90 3.22 15.24; Ge56 3.25 2.17 15.16; H73 5.26 5.06 16.29; H81 7.44 5.80 16.82"}, "run_times": ["search for the step's paths with the learned potential PET-MAD and D3(BJ) (81 atoms): 1,406 s on 16 vCPUs (AMD EPYC).", "starts for a second search with the learned potential PET-MAD and D3(BJ) (81 atoms): 168 s on 8 vCPUs (AMD EPYC).", "searches for saddles and their ends with a learned potential, and not DFT (81 atoms): 110 s on one shared H100.", "search for the lowest product with the learned potential PET-MAD and D3(BJ) (81 atoms): 186 s on 16 vCPUs (AMD EPYC).", "first guesses at the step's saddles with the learned potential PET-MAD and D3(BJ) (81 atoms): 152 s on 16 vCPUs (AMD EPYC).", "relaxations with a learned potential, and not DFT (81 atoms): 14 s on one shared H100.", "checks of the proposed structures with the learned potential PET-MAD and D3(BJ) (81 atoms): 13 s on 8 vCPUs (Intel Xeon).", "single points of a molecule or a capped cluster in HSE06-D3(BJ), ωB97M-V, r²SCAN+rVV10, in a triple-zeta basis, in PySCF, 2 runs (25 to 26 atoms): 330 to 888 s each on 16 vCPUs (AMD EPYC).", "single points of a molecule or a capped cluster in HSE06-D3(BJ), ωB97M-V, r²SCAN+rVV10, in a triple-zeta basis, in PySCF (1 atoms): 7 s on 8 vCPUs (Intel Xeon)."]}